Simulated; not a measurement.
{"formula": "Mg4Ga15Al", "space_group": "P4/mmm", "property": "relaxed structure and formation energy", "method": {"name": "r²SCAN", "program": "dft", "known_error": "On alloys and other crystals with few anions or none in our tests, it missed measured formation enthalpies by 0.05 eV per atom and volumes by 1.5% on average. Its competing phases and elements may have used any of our builds. Put on one zero, their energies agreed within 0.13 meV per atom in nine of ten, but about one magnetic run in fifty ended in another state."}, "notes": ["A learned potential took the relaxation's first steps, and DFT finished it. No distortion of lower symmetry was looked for, except any that an order of spins or orbitals brings, so the crystal may be unstable against one.", "The hull is built from a list of measured and predicted phases of these elements, in the same method. Most of those were relaxed by a learned potential and then loosely by DFT, which in a few left the potential's cell as it was.", "The states at the Fermi level are averaged over about 0.1 eV.", "A label such as Mg1 counts that element's sites, in the structure's order.", "The formation energy is relative to hcp Mg, α-Ga and fcc Al.", "Our list of phases has no other structure of this formula, so none was compared."], "values": {"formation_energy_eV_per_atom": -0.008, "energy_above_hull_meV_per_atom": 88, "cohesive_energy_eV_per_atom": 2.66, "band_gap_eV": 0.0, "states_at_fermi_level_per_eV_per_atom": 0.36, "unenhanced_sommerfeld_coefficient_mJ_per_K2_per_mol_of_atoms": 0.85, "density_g_per_cm3": 5.49, "volume_Å3_per_atom": 17.69, "magnetic_order": "none", "dimensions_of_bonding": 3, "is_polar": false, "nearest_neighbours_Å": {"Ga–Al": 2.87, "Ga–Ga": 2.87, "Mg–Ga": 2.92}, "neighbours": {"Mg1 and Mg2": "12 Ga at 2.92 to 2.94 Å [cuboctahedron]", "Ga1": "8 Ga at 2.87 Å and 4 Al at 2.94 Å [cuboctahedron]", "Ga2, Ga3, Ga4 and Ga6": "4 Mg at 2.92 to 2.94 Å and 8 Ga at 2.92 to 2.94 Å [cuboctahedron]", "Ga5": "8 Ga (2 at 2.87 and 6 at 2.94 Å), 2 Al at 2.87 Å and 2 Mg at 2.94 Å [cuboctahedron]", "Al": "12 Ga (8 at 2.87 and 4 at 2.94 Å) [cuboctahedron]"}, "lowest_mixture_of_other_formulas": [{"formula": "Mg2Ga5", "space_group": "I4/mmm", "share_of_atoms": 0.7, "formation_energy_eV_per_atom": -0.137, "structure_is_from": "the Materials Project"}, {"formula": "Ga", "share_of_atoms": 0.25}, {"formula": "Al", "share_of_atoms": 0.05}], "energy_above_that_mixture_meV_per_atom": 88}, "structure": {"cell": {"a": 4.158, "c": 20.461}, "sites": [["Mg", "2g", 0, 0, 0.1985], ["Mg", "2g", 0, 0, 0.3993], ["Ga", "1c", 0.5, 0.5, 0], ["Ga", "2e", 0, 0.5, 0.5], ["Ga", "2h", 0.5, 0.5, 0.1981], ["Ga", "2h", 0.5, 0.5, 0.3989], ["Ga", "4i", 0, 0.5, 0.0965], ["Ga", "4i", 0, 0.5, 0.2988], ["Al", "1a", 0, 0, 0]], "relaxed_in": "r²SCAN", "before_relaxation": {"source": "a calculated one from the Alexandria database", "space_group": "P4/mmm", "cell": {"a": 4.176, "c": 21.104}, "sites": [["Mg", "2g", 0, 0, 0.1991], ["Mg", "2g", 0, 0, 0.3998], ["Ga", "1c", 0.5, 0.5, 0], ["Ga", "2e", 0, 0.5, 0.5], ["Ga", "2h", 0.5, 0.5, 0.1978], ["Ga", "2h", 0.5, 0.5, 0.3996], ["Ga", "4i", 0, 0.5, 0.0969], ["Ga", "4i", 0, 0.5, 0.2993], ["Al", "1a", 0, 0, 0]]}}, "notes_on_the_results": {"notes": ["The relaxed crystal is itself among the listed phases, one from Alexandria.", "No moments survive from a start with parallel spins."]}, "run_times": {"relaxation_and_ground_state": ["The learned potential PET-MAD, first guess at the structure, which DFT may not use (20 atoms): 12 s on 4 vCPUs (Intel Xeon).", "r²SCAN single point, 2 runs (20 atoms): 17 s (98 k-points, light settings) and 18 s (32 k-points, spin-polarised) on 4 vCPUs (AMD EPYC).", "r²SCAN single point, 2 runs (20 atoms): 9 s (98 k-points, spin-polarised, light settings) and 16 s (676 k-points) on 16 vCPUs (AMD EPYC).", "r²SCAN relaxation, 2 runs (20 atoms, 4 steps): 14 s (128 k-points) and 29 s (676 k-points) on 16 vCPUs (AMD EPYC).", "r²SCAN single point with band energies (20 atoms, 128 k-points, bands at 77 k-points): 18 s on 16 vCPUs (AMD EPYC).", "Together these used 26 vCPU-minutes."]}}